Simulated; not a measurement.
{"series": "Loss of an alkene from X in HfCl3X, in the gas", "what_changes": "the ligand X", "about": "These values are gathered from the members' own records, and the series may have further members that aren't given here. A pair of members is compared in the methods that have both. The methods disagree on it if two put it in opposite orders, each by more than any stated margin, and it's otherwise too close to tell if one is within that margin. Signs are counted likewise. A percentage is null where the mean size is within the margin. Agreement between methods doesn't show that they're right.", "quantities": [{"quantity": "the reaction's enthalpy at 298 K, in kJ/mol", "methods_and_checks": ["Single points, in Gaussian bases, on PBE0-D3(BJ) structures, with shared vibrational and spin–orbit terms. CCSD(T) is in a triple-zeta basis, with MP2's correction to quadruple zeta. A member may never have been made. The check that follows covers only the members that are marked as within it. On 16 measured enthalpies of reductive elimination (of H2, CH4, SiH4 or a halogen, mostly from groups 13 and 14), ωB97M-V is off by a mean of 11 kJ/mol (3.7%), and passes the marks that were set beforehand."], "members": [{"member": "HfCl3(NHEt) (X = NHEt, ethylamido)", "ωB97M-V": 71.4, "PBE0-D3(BJ)": 87.2, "r²SCAN-D4": 77.9, "ωB97M(2)": 76.9, "CCSD(T)": 70.8}, {"member": "HfCl3(NHiPr) (X = NHiPr, isopropylamido)", "ωB97M-V": 74.1, "PBE0-D3(BJ)": 85.8, "r²SCAN-D4": 77.6, "ωB97M(2)": 80.9, "CCSD(T)": 76.0}, {"member": "HfCl3(NHtBu) (X = NHtBu, tert-butylamido)", "ωB97M-V": 74.6, "PBE0-D3(BJ)": 81.6, "r²SCAN-D4": 73.7, "ωB97M(2)": 82.1, "CCSD(T)": 77.7}, {"member": "HfCl3(NEtMe) (X = NEtMe, ethylmethylamido)", "ωB97M-V": 85.4, "PBE0-D3(BJ)": 99.6, "r²SCAN-D4": 90.8, "ωB97M(2)": 91.4, "CCSD(T)": 85.0}, {"member": "HfCl3(NEt2) (X = NEt2, diethylamido)", "ωB97M-V": 80.6, "PBE0-D3(BJ)": 94.5, "r²SCAN-D4": 85.4, "ωB97M(2)": 86.5, "CCSD(T)": 80.4}, {"member": "HfCl3(NiPr2) (X = NiPr2, diisopropylamido)", "ωB97M-V": 77.3, "PBE0-D3(BJ)": 85.6, "r²SCAN-D4": 76.2, "ωB97M(2)": 84.1, "CCSD(T)": 78.8}, {"member": "HfCl3(OEt) (X = OEt, ethoxo)", "ωB97M-V": 69.2, "PBE0-D3(BJ)": 84.3, "r²SCAN-D4": 77.6, "ωB97M(2)": 75.4, "CCSD(T)": 68.4}, {"member": "HfCl3(OiPr) (X = OiPr, isopropoxo)", "ωB97M-V": 76.2, "PBE0-D3(BJ)": 87.1, "r²SCAN-D4": 82.0, "ωB97M(2)": 83.7, "CCSD(T)": 77.7}, {"member": "HfCl3(OtBu) (X = OtBu, tert-butoxo)", "ωB97M-V": 80.9, "PBE0-D3(BJ)": 87.5, "r²SCAN-D4": 84.3, "ωB97M(2)": 89.6, "CCSD(T)": 84.3}, {"member": "HfCl3(StBu) (X = StBu, tert-butanethiolato)", "ωB97M-V": 76.4, "PBE0-D3(BJ)": 85.9, "r²SCAN-D4": 77.6, "ωB97M(2)": 82.9, "CCSD(T)": 78.6}], "agreement": {"margin": 4.0, "all methods": {"on_each_member's_sign": {"agree": 10, "disagree": 0}, "on_each_pair's_order": {"agree": 12, "disagree": 1, "too_close_to_tell": 32}}, "PBE0-D3(BJ) against ωB97M-V": {"on_each_member's_sign": {"agree": 10, "disagree": 0}, "on_each_pair's_order": {"agree": 16, "disagree": 0, "too_close_to_tell": 29}, "mean_difference": 11.3, "mean_absolute_difference_as_percent_of_the_mean_size": 14.8, "mean_absolute_difference_in_changes_between_members_as_percent_of_their_mean_size": 72.3}, "r²SCAN-D4 against ωB97M-V": {"on_each_member's_sign": {"agree": 10, "disagree": 0}, "on_each_pair's_order": {"agree": 21, "disagree": 0, "too_close_to_tell": 24}, "mean_difference": 3.7, "mean_absolute_difference_as_percent_of_the_mean_size": 5.4, "mean_absolute_difference_in_changes_between_members_as_percent_of_their_mean_size": 66.2}, "ωB97M(2) against ωB97M-V": {"on_each_member's_sign": {"agree": 10, "disagree": 0}, "on_each_pair's_order": {"agree": 26, "disagree": 0, "too_close_to_tell": 19}, "mean_difference": 6.74, "mean_absolute_difference_as_percent_of_the_mean_size": 8.8, "mean_absolute_difference_in_changes_between_members_as_percent_of_their_mean_size": 19.6}, "CCSD(T) against ωB97M-V": {"on_each_member's_sign": {"agree": 10, "disagree": 0}, "on_each_pair's_order": {"agree": 25, "disagree": 0, "too_close_to_tell": 20}, "mean_difference": 1.16, "mean_absolute_difference_as_percent_of_the_mean_size": 2.0, "mean_absolute_difference_in_changes_between_members_as_percent_of_their_mean_size": 32.8}}}, {"quantity": "the saddle point's enthalpy over the separate reactants at 298 K, in kJ/mol", "methods_and_checks": ["Single points, in Gaussian bases, on PBE0-D3(BJ) structures, with shared vibrational and spin–orbit terms. CCSD(T) is in a triple-zeta basis, with MP2's correction to quadruple zeta. A member may never have been made. The check that follows covers only the members that are marked as within it. A check on 9 measured activation energies (of β-hydride elimination from alkyls of B, Al and Ga, and of the decay of SiH4, Si2H6 and GeH4) missed its marks, as only 5 gave a saddle in PBE0. With ωB97M-V added for such saddles, 9 of the same cases give one, and ωB97M-V is off by a mean of 10 kJ/mol (6.3%), and most on Si2H6, whose saddle lies under its products. Its changes between like molecules are 83% off, and too few are clear for a verdict."], "members": [{"member": "HfCl3(NHEt) (X = NHEt, ethylamido)", "ωB97M-V": 310.8, "PBE0-D3(BJ)": 303.6, "r²SCAN-D4": 286.0, "ωB97M(2)": 310.4, "CCSD(T)": 309.6}, {"member": "HfCl3(NHiPr) (X = NHiPr, isopropylamido)", "ωB97M-V": 292.7, "PBE0-D3(BJ)": 285.5, "r²SCAN-D4": 267.2, "ωB97M(2)": 293.2, "CCSD(T)": 295.1}, {"member": "HfCl3(NHtBu) (X = NHtBu, tert-butylamido)", "ωB97M-V": 267.0, "PBE0-D3(BJ)": 260.8, "r²SCAN-D4": 242.1, "ωB97M(2)": 269.9, "CCSD(T)": 274.3}, {"member": "HfCl3(NEtMe) (X = NEtMe, ethylmethylamido)", "ωB97M-V": 328.5, "PBE0-D3(BJ)": 318.0, "r²SCAN-D4": 307.4, "ωB97M(2)": 330.1, "CCSD(T)": 327.8}, {"member": "HfCl3(NEt2) (X = NEt2, diethylamido)", "ωB97M-V": 324.3, "PBE0-D3(BJ)": 315.5, "r²SCAN-D4": 306.6, "ωB97M(2)": 327.4, "CCSD(T)": 326.3}, {"member": "HfCl3(NiPr2) (X = NiPr2, diisopropylamido)", "ωB97M-V": 283.5, "PBE0-D3(BJ)": 272.4, "r²SCAN-D4": 251.4, "ωB97M(2)": 281.5, "CCSD(T)": 283.7}, {"member": "HfCl3(OEt) (X = OEt, ethoxo)", "ωB97M-V": 257.7, "PBE0-D3(BJ)": 256.6, "r²SCAN-D4": 241.0, "ωB97M(2)": 254.8, "CCSD(T)": 261.3}, {"member": "HfCl3(OiPr) (X = OiPr, isopropoxo)", "ωB97M-V": 233.8, "PBE0-D3(BJ)": 231.4, "r²SCAN-D4": 215.3, "ωB97M(2)": 232.4, "CCSD(T)": 240.6}, {"member": "HfCl3(OtBu) (X = OtBu, tert-butoxo)", "ωB97M-V": 205.9, "PBE0-D3(BJ)": 203.7, "r²SCAN-D4": 187.7, "ωB97M(2)": 205.9, "CCSD(T)": 216.2}, {"member": "HfCl3(StBu) (X = StBu, tert-butanethiolato)", "ωB97M-V": 164.0, "PBE0-D3(BJ)": 158.0, "r²SCAN-D4": 143.8, "ωB97M(2)": 170.9, "CCSD(T)": 177.4}], "agreement": {"margin": 4.0, "all methods": {"on_each_member's_sign": {"agree": 10, "disagree": 0}, "on_each_pair's_order": {"agree": 43, "disagree": 0, "too_close_to_tell": 2}}, "PBE0-D3(BJ) against ωB97M-V": {"on_each_member's_sign": {"agree": 10, "disagree": 0}, "on_each_pair's_order": {"agree": 44, "disagree": 0, "too_close_to_tell": 1}, "mean_difference": -6.27, "mean_absolute_difference_as_percent_of_the_mean_size": 2.3, "mean_absolute_difference_in_changes_between_members_as_percent_of_their_mean_size": 6.6}, "r²SCAN-D4 against ωB97M-V": {"on_each_member's_sign": {"agree": 10, "disagree": 0}, "on_each_pair's_order": {"agree": 43, "disagree": 0, "too_close_to_tell": 2}, "mean_difference": -22.0, "mean_absolute_difference_as_percent_of_the_mean_size": 8.2, "mean_absolute_difference_in_changes_between_members_as_percent_of_their_mean_size": 8.8}, "ωB97M(2) against ωB97M-V": {"on_each_member's_sign": {"agree": 10, "disagree": 0}, "on_each_pair's_order": {"agree": 44, "disagree": 0, "too_close_to_tell": 1}, "mean_difference": 0.83, "mean_absolute_difference_as_percent_of_the_mean_size": 0.8, "mean_absolute_difference_in_changes_between_members_as_percent_of_their_mean_size": 5.4}, "CCSD(T) against ωB97M-V": {"on_each_member's_sign": {"agree": 10, "disagree": 0}, "on_each_pair's_order": {"agree": 44, "disagree": 0, "too_close_to_tell": 1}, "mean_difference": 4.41, "mean_absolute_difference_as_percent_of_the_mean_size": 1.8, "mean_absolute_difference_in_changes_between_members_as_percent_of_their_mean_size": 9.2}}}]}